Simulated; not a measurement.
{"formula": "MgGa2Al2", "space_group": "I4/mmm", "property": "relaxed structure and formation energy", "method": {"name": "r²SCAN", "program": "dft", "known_error": "On alloys and other crystals with few anions or none in our tests, it missed measured formation enthalpies by 0.05 eV per atom and volumes by 1.5% on average. Its competing phases and elements may have used any of our builds. Put on one zero, their energies agreed within 0.13 meV per atom in nine of ten, but about one magnetic run in fifty ended in another state."}, "notes": ["A learned potential took the relaxation's first steps, and DFT finished it. No distortion of lower symmetry was looked for, except any that an order of spins or orbitals brings, so the crystal may be unstable against one.", "The hull is built from a list of measured and predicted phases of these elements, in the same method. Most of those were relaxed by a learned potential and then loosely by DFT, which in a few left the potential's cell as it was.", "The states at the Fermi level are averaged over about 0.1 eV.", "The formation energy is relative to hcp Mg, α-Ga and fcc Al.", "Our list of phases has no other structure of this formula, so none was compared."], "values": {"formation_energy_eV_per_atom": -0.032, "energy_above_hull_meV_per_atom": 58, "cohesive_energy_eV_per_atom": 2.95, "band_gap_eV": 0.0, "states_at_fermi_level_per_eV_per_atom": 0.27, "unenhanced_sommerfeld_coefficient_mJ_per_K2_per_mol_of_atoms": 0.64, "density_g_per_cm3": 3.89, "volume_Å3_per_atom": 18.58, "magnetic_order": "none", "dimensions_of_bonding": 3, "is_polar": false, "nearest_neighbours_Å": {"Ga–Ga": 2.39, "Ga–Al": 2.58, "Mg–Ga": 3.14}, "neighbours": {"Mg": "8 Ga at 3.14 Å and 8 Al at 3.44 Å", "Ga": "1 Ga at 2.39 Å, 4 Al at 2.58 Å and 4 Mg at 3.14 Å", "Al": "4 Ga at 2.58 Å, 4 Al at 2.90 Å and 4 Mg at 3.44 Å [distorted cuboctahedron]"}, "lowest_mixture_of_other_formulas": [{"formula": "MgGa2", "space_group": "P6_3/mmc", "share_of_atoms": 0.6, "formation_energy_eV_per_atom": -0.149, "structure_is_from": "the Materials Project"}, {"formula": "Al", "share_of_atoms": 0.4}], "energy_above_that_mixture_meV_per_atom": 58}, "structure": {"cell": {"a": 4.104, "c": 11.031}, "sites": [["Mg", "2a", 0, 0, 0], ["Ga", "4e", 0, 0, 0.3915], ["Al", "4d", 0, 0.5, 0.25]], "relaxed_in": "r²SCAN", "before_relaxation": {"source": "a calculated one from the Alexandria database", "space_group": "I4/mmm", "cell": {"a": 4.173, "c": 11.097}, "sites": [["Mg", "2a", 0, 0, 0], ["Ga", "4e", 0, 0, 0.391], ["Al", "4d", 0, 0.5, 0.25]]}}, "notes_on_the_results": {"notes": ["The relaxed crystal is itself among the listed phases, one built by analogy with a form of CaGa₂Al₂.", "No lower state came from starting with parallel or opposed spins."]}, "run_times": {"relaxation_and_ground_state": ["The learned potential PET-MAD, first guess at the structure, which DFT may not use (5 atoms): 14 s on 4 vCPUs (AMD EPYC).", "r²SCAN single point, 8 runs: from 4 s (5 atoms, 400 k-points, light settings) to 9 s (10 atoms, 200 k-points, spin-polarised, light settings) on 4 vCPUs, summing to 52 s.", "r²SCAN single point (10 atoms, 288 k-points, spin-polarised, light settings): 8 s on 16 vCPUs (AMD EPYC).", "r²SCAN relaxation, 2 runs (5 atoms): 13 s (400 k-points, 7 steps) and 14 s (864 k-points, 4 steps) on 4 vCPUs (AMD EPYC).", "r²SCAN single point with band energies (5 atoms, 512 k-points, bands at 187 k-points): 13 s on 4 vCPUs (AMD EPYC).", "Together these used 9.2 vCPU-minutes."]}}